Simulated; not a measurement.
{"formula": "NaFeN", "space_group": "P2_1/c", "property": "refractive index and optical absorption", "method": {"name": "r²SCAN by independent particles, moved to HSE06's gap, without excitons, local fields, phonons or spin–orbit coupling", "program": "dft", "known_error": "We have no test on magnets, and in our tests on 54 other crystals with direct gaps over 1.2 eV, it missed the refractive index measured below the gap by 3% on average."}, "notes": ["HSE06 can open a false gap in a magnetic chalcogenide, pnictide or intermetallic compound of V, Cr, Fe, Co or Ni that is really a metal, or make a real gap far too wide: in one of our tests three times the measured one.", "The onsets share the error of HSE06's gap. In our tests on 44 magnetic insulators of 3d metals, HSE06 missed the measured gap, mostly an edge of absorption, by 0.7 eV on average, and was usually too wide.", "Coordinates of k are in the reciprocal axes of the conventional cell.", "The remaining notes are on the crystal's structure and ground state.", "r²SCAN can choose the wrong magnetic order, or give one to a crystal that really has none."], "caution": "Some of these results are doubtful; see the notes after them.", "structure": {"cell": {"a": 6.025, "b": 5.274, "c": 6.456, "beta": 124.51}, "sites": [["Na", "4e", 0.1451, 0.0801, 0.2724], ["Fe", "4e", 0.4232, 0.6108, 0.3063], ["N", "4e", 0.3387, 0.6779, 0.5388]], "relaxed_in": "r²SCAN", "starting_structure": "a calculated one from the Alexandria database"}, "values": {"refractive_index_at_long_wavelengths": 2.63, "electronic_permittivity": 6.92, "refractive_index_at_589_nm": 3.06, "refractive_index_at_589_nm_by_polarisation": {"perpendicular to the bc plane": 2.39, "along b": 3.18, "along c": 3.49}, "birefringence_at_long_wavelengths": 0.746, "birefringence_at_589_nm": 1.1, "abbe_number": null, "onset_of_direct_absorption_at_1_per_μm_eV": 2.48, "onset_above_band_gap_eV": 0.21, "onset_of_direct_absorption_at_10_per_μm_eV": 2.54, "direct_absorption_at_589_nm_per_μm": 0, "efficiency_of_an_ideal_solar_cell_0.5_μm_thick_by_direct_absorption_percent": 11.6}, "ground_state": {"method": "r²SCAN", "program": "dft", "energy_above_hull_meV_per_atom": 0, "magnetic_order": "antiferromagnetic"}, "notes_on_the_results": {"notes": ["Every transition is moved up by 1.37 eV, which makes the least direct gap 2.48 eV, as in HSE06. The band gap in HSE06 is 2.27 eV, and without phonons nothing is absorbed between the two.", "The transition across r²SCAN's least direct gap, at a point near k = (0.38, 0, 0.17), is weak: its Kane energy 2|p|²/m is 0.43 eV, as a mean over polarisations. No transition at that point up to 3.0 eV higher has a mean Kane energy of 1 eV. But absorption is strong just above that gap, so the transition across the least direct gap doesn't describe the edge.", "Some polarisation reaches 1 per μm at 2.48 eV, and at 2.60 eV all of them do, a spread of 0.11 eV. The first polarisation lies along b and the last at 49° from a, 90° apart.", "Up to 9 eV, the mean ε₂, smoothed by 0.1 eV, has peaks of 8.5 at 3.1 eV, 7.7 at 3.7 eV, 8.2 at 4.8 eV and 4.5 at 7.5 eV.", "The mean index rises by 0.8870 from 656 to 486 nm, for an Abbe number of 2.3, which doesn't count, since the crystal absorbs at or near those wavelengths.", "Sunlight (AM1.5G) offers 9.4 mA/cm² above the band gap of 2.27 eV, of which a film 500 nm thick on a mirror, with no reflection at its front, absorbs 6.4 by direct transitions. With only the radiative loss of a perfect absorber with that gap, a film's efficiency would be 11.6%. That is as uncertain as the absorption near the edge.", "The shift exceeds the gap that it corrects, so the strength of the absorption near the edge is uncertain. Where that absorption is strong, the index is uncertain too, even at long wavelengths. In a magnet one shift for all transitions is crude, and those within an ion's own shell, which colour many such crystals, are missing.", "The remaining notes are on the crystal's structure and ground state.", "The crystal's relaxation moved far from the starting structure.", "Without a U, the gap in r²SCAN of a compound with moments on an open d shell can be several times too narrow."]}, "run_times": {"this_property": ["HSE06 single point with band energies (12 atoms, 40 k-points, bands at 8 k-points, spin-polarised): 62 s on 16 vCPUs (Intel Xeon).", "r²SCAN single point with independent-particle optics (12 atoms, 252 k-points, 117 bands, k·p interpolation between the k-points, spin-polarised): 54 s on 16 vCPUs (AMD EPYC).", "r²SCAN single point with independent-particle optics (12 atoms, 252 k-points, 1 k-point for the optics, 36 empty bands, spin-polarised): 63 s on 16 vCPUs (Intel Xeon).", "Together these used 48 vCPU-minutes."]}}